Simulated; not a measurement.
{"formula": "Sc4C", "space_group": "P-3m1", "property": "a calculation that gave no result", "of": {"calculation": "magnetocrystalline anisotropy", "settings": {"functional": "r2SCAN", "self-consistent": false}}, "method": {"name": "magnetocrystalline anisotropy, for the crystal as relaxed in r²SCAN", "program": "dft"}, "notes": ["The remaining notes are on the crystal's structure and ground state.", "r²SCAN can give a metal moments that are too large, or that the real one lacks, and can choose the wrong order."], "caution": "The crystal's structure or ground state is in some doubt; see the notes after the results.", "structure": {"cell": {"a": 3.283, "c": 11.263}, "sites": [["Sc", "2d", "1/3", "2/3", 0.1095], ["Sc", "2d", "1/3", "2/3", 0.3867], ["C", "1a", 0, 0, 0]], "relaxed_in": "r²SCAN", "starting_structure": "a calculated one from the Alexandria database"}, "ground_state": {"method": "r²SCAN", "program": "dft", "energy_above_hull_meV_per_atom": 86, "magnetic_order": "ferromagnetic", "kind_of_order_is_decided_in_this_method": false}, "notes_on_the_results": {"notes": ["The anisotropy is not settled, since the spins' response to spin–orbit coupling could not be solved.", "The remaining notes are on the crystal's structure and ground state.", "The magnetic order is undecided, since the lowest states are too close to rank with confidence."]}, "run_times": {"this_calculation": ["r²SCAN single point with force-theorem magnetic anisotropy, stopped by an error (5 atoms, 450 k-points, spin-polarised): 20 s on 16 vCPUs (AMD EPYC)."]}}